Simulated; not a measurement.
{"series": "Splitting the dimer of GaZ, in the gas", "what_changes": "the ligand Z", "about": "These values are gathered from the members' own records, and the series may have further members that aren't given here. A pair of members is compared in the methods that have both. The methods disagree on it if two put it in opposite orders, each by more than any stated margin, and it's otherwise too close to tell if one is within that margin. Signs are counted likewise. A percentage is null where the mean size is within the margin. Agreement between methods doesn't show that they're right.", "quantities": [{"quantity": "the reaction's enthalpy at 298 K, in kJ/mol", "methods_and_checks": ["Single points, in Gaussian bases, on PBE0-D3(BJ) structures, with shared vibrational and spin–orbit terms. CCSD(T) is in a triple-zeta basis, with MP2's correction to quadruple zeta. A member may never have been made. The check that follows covers only the members that are marked as within it. On 20 measured enthalpies of splitting dimers (halides of Li, Na, K, Al, Ga, In, Sn and Fe, and Al2Me6), ωB97M-V is off by a mean of 5 kJ/mol (3.1%), and passes the marks that were set beforehand."], "members": [{"member": "GaH (Z = H)", "note": "The dimer is bridged by 2 H.", "ωB97M-V": 108.0, "PBE0-D3(BJ)": 129.1, "r²SCAN-D4": 137.0, "ωB97M(2)": 111.8, "CCSD(T)": 112.0}, {"member": "GaMe (Z = Me)", "note": "It's within the check. The dimer is bridged by 1 Me.", "ωB97M-V": 21.5, "PBE0-D3(BJ)": 39.4, "r²SCAN-D4": 50.3, "ωB97M(2)": 25.1, "CCSD(T)": 25.4}, {"member": "GaEt (Z = Et)", "note": "It's within the check. The dimer is held by a bond between its centres, with no bridge.", "ωB97M-V": 31.4, "PBE0-D3(BJ)": 55.7, "r²SCAN-D4": 68.1, "ωB97M(2)": 38.2, "CCSD(T)": 44.4}, {"member": "GaF (Z = F)", "note": "It's within the check. The dimer is bridged by 2 F.", "ωB97M-V": 90.1, "PBE0-D3(BJ)": 86.4, "r²SCAN-D4": 95.1, "ωB97M(2)": 85.8, "CCSD(T)": 85.9}, {"member": "GaCl (Z = Cl)", "note": "It's within the check. The dimer is bridged by 2 Cl.", "ωB97M-V": 59.3, "PBE0-D3(BJ)": 64.5, "r²SCAN-D4": 63.3, "ωB97M(2)": 56.8, "CCSD(T)": 56.4}, {"member": "GaBr (Z = Br)", "note": "It's within the check. The dimer is bridged by 2 Br.", "ωB97M-V": 60.1, "PBE0-D3(BJ)": 67.6, "r²SCAN-D4": 64.3, "ωB97M(2)": 58.6, "CCSD(T)": 59.5}, {"member": "GaI (Z = I)", "note": "It's within the check. The dimer is bridged by 2 I.", "ωB97M-V": 65.1, "PBE0-D3(BJ)": 74.9, "r²SCAN-D4": 68.9, "ωB97M(2)": 63.9, "CCSD(T)": 64.8}, {"member": "Ga(NH2) (Z = NH2, amido)", "note": "The dimer is bridged by 2 NH2.", "ωB97M-V": 78.2, "PBE0-D3(BJ)": 86.8, "r²SCAN-D4": 91.6, "ωB97M(2)": 81.1, "CCSD(T)": 82.6}, {"member": "Ga(NMe2) (Z = NMe2, dimethylamido)", "note": "The dimer is bridged by 2 NMe2.", "ωB97M-V": 82.7, "PBE0-D3(BJ)": 83.0, "r²SCAN-D4": 86.4, "ωB97M(2)": 85.0, "CCSD(T)": 89.2}, {"member": "Ga(NEtMe) (Z = NEtMe, ethylmethylamido)", "note": "The dimer is bridged by 2 NEtMe.", "ωB97M-V": 87.5, "PBE0-D3(BJ)": 86.3, "r²SCAN-D4": 89.3, "ωB97M(2)": 89.0, "CCSD(T)": 92.6}, {"member": "Ga(NEt2) (Z = NEt2, diethylamido)", "note": "The dimer is bridged by 2 NEt2.", "ωB97M-V": 77.9, "PBE0-D3(BJ)": 76.7, "r²SCAN-D4": 78.1, "ωB97M(2)": 79.9, "CCSD(T)": 84.1}, {"member": "Ga(OH) (Z = OH, hydroxo)", "note": "The dimer is bridged by 2 OH.", "ωB97M-V": 112.2, "PBE0-D3(BJ)": 112.0, "r²SCAN-D4": 120.2, "ωB97M(2)": 111.4, "CCSD(T)": 111.4}, {"member": "Ga(OMe) (Z = OMe, methoxo)", "note": "The dimer is bridged by 2 OMe.", "ωB97M-V": 122.4, "PBE0-D3(BJ)": 119.9, "r²SCAN-D4": 126.2, "ωB97M(2)": 123.7, "CCSD(T)": 126.7}, {"member": "Ga(OEt) (Z = OEt, ethoxo)", "note": "The dimer is bridged by 2 OEt.", "ωB97M-V": 124.2, "PBE0-D3(BJ)": 121.3, "r²SCAN-D4": 127.5, "ωB97M(2)": 125.6, "CCSD(T)": 128.5}, {"member": "Ga(OiPr) (Z = OiPr, isopropoxo)", "note": "The dimer is bridged by 2 OiPr.", "ωB97M-V": 123.3, "PBE0-D3(BJ)": 120.2, "r²SCAN-D4": 126.1, "ωB97M(2)": 123.8, "CCSD(T)": 126.8}, {"member": "Ga(OtBu) (Z = OtBu, tert-butoxo)", "note": "The dimer is bridged by 2 OtBu.", "ωB97M-V": 116.3, "PBE0-D3(BJ)": 112.0, "r²SCAN-D4": 117.5, "ωB97M(2)": 114.8, "CCSD(T)": 118.3}], "agreement": {"margin": 4.0, "all methods": {"on_each_member's_sign": {"agree": 16, "disagree": 0}, "on_each_pair's_order": {"agree": 98, "disagree": 8, "too_close_to_tell": 14}}, "PBE0-D3(BJ) against ωB97M-V": {"on_each_member's_sign": {"agree": 16, "disagree": 0}, "on_each_pair's_order": {"agree": 102, "disagree": 5, "too_close_to_tell": 13}, "mean_difference": 4.72, "mean_absolute_difference_as_percent_of_the_mean_size": 8.4, "mean_absolute_difference_in_changes_between_members_as_percent_of_their_mean_size": 27.8}, "r²SCAN-D4 against ωB97M-V": {"on_each_member's_sign": {"agree": 16, "disagree": 0}, "on_each_pair's_order": {"agree": 101, "disagree": 7, "too_close_to_tell": 12}, "mean_difference": 9.36, "mean_absolute_difference_as_percent_of_the_mean_size": 11.0, "mean_absolute_difference_in_changes_between_members_as_percent_of_their_mean_size": 30.1}, "ωB97M(2) against ωB97M-V": {"on_each_member's_sign": {"agree": 16, "disagree": 0}, "on_each_pair's_order": {"agree": 108, "disagree": 0, "too_close_to_tell": 12}, "mean_difference": 0.894, "mean_absolute_difference_as_percent_of_the_mean_size": 2.8, "mean_absolute_difference_in_changes_between_members_as_percent_of_their_mean_size": 8.7}, "CCSD(T) against ωB97M-V": {"on_each_member's_sign": {"agree": 16, "disagree": 0}, "on_each_pair's_order": {"agree": 109, "disagree": 0, "too_close_to_tell": 11}, "mean_difference": 3.02, "mean_absolute_difference_as_percent_of_the_mean_size": 4.9, "mean_absolute_difference_in_changes_between_members_as_percent_of_their_mean_size": 12.5}}}]}